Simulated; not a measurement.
{"step": "Rh(Me-amd)(CO)2* → Rh(Me-amd)(CO)* + CO*", "covered_by": "Zn*, 25 in the cell, or 15.9 a nm²", "abbreviations": {"Me-amd": "N,N'-dimethylacetamidinate, C4H9N2"}, "face": "Rh(111)", "about": "Part of a network of reactions for the thermal atomic layer deposition of Rh on itself. The slab was cut from the crystal at rev-vdW-DF2's lattice (a = 3.811 Å), and is 6.6 Å thick, with its lowest 50% of atoms held. In rev-vdW-DF2's tests of this slab with Cl, CO and an adatom, a finer k-mesh than the energies' moved an energy of adsorption by up to 0.01 eV (0.6%), a wider cell (where the site was the same) by 0.04 eV (2.1%), and more held layers by 0.06 eV (3.0%), where the percentages are of those energies' mean size. The clean slab has no moment in rev-vdW-DF2, but r²SCAN+rVV10 has a magnetic state that is 3 meV an atom lower, which isn't used.", "method": "Plane-wave PAW DFT in our DFT code. rev-vdW-DF2 made the structures and vibrations, from starts that learned potentials proposed, and r²SCAN+rVV10, optB88-vdW and RPBE are single points on those structures. optB88-vdW is close kin to rev-vdW-DF2, so their agreement shows little. RPBE has no dispersion, so it binds large fragments too weakly, to the slab and to each other. A star marks what is adsorbed. Energies are electronic, with no zero-point energy unless they say so. PET-MAD ran with D3 dispersion. The slab is Rh100, with its lowest 50 atoms held, in a cell of 1.57 nm² by 27.5 Å, with a dipole correction. Its k-mesh is 2×2 shifted for structures and 3×3 for energies, which are extrapolated from a Gaussian smearing of 0.2 eV. Each energy had a search for lower electronic states. rev-vdW-DF2's also tested for a magnet, and the other methods have spin only where it found one. In a bond or a structure the slab's atoms are marked (s) and the layer's (l), and z is from the slab's highest atom under the layer alone. Atoms count as bonded within 1.22 times the sum of their covalent radii plus 0.1 Å, and hollows of different stacking aren't told apart. Wavenumbers are with the slab held still, so by the reduced mass the stretch of a bond to one of its atoms is too low, by up to about half where that atom is much the lighter. The layer is held still too, so the stretch of a heavy atom's bond to one of its light atoms can be several times too low. The layer serves as the surface. Its atoms stay near their places in the lowest arrangement found in which all touch the slab, and none of the slab's moves by over about 1.8 Å. Each energy is taken against that layer alone. Whatever the equation names is added to the whole layer. Whether such a layer would form, or last at a process's temperature, isn't tested here. Each reactant and product is at its lowest found, in a cell of its own with the whole layer.", "the_layer_alone_in_rev-vdW-DF2": {"copies_by_their_bonds": {"Zn to 3 Rh": 25}, "contacts_of_bonding_length_between_copies": {"Zn–Zn": 75}}, "search": "The learned potential PET-MAD began 18 scans and 40 guesses with the bonds half made, and refined the lowest. DFT tried 2 of its lowest paths, and a lower one may exist. Moves between sites are taken to be faster than the step.", "known_errors": ["Against 15 barriers of small molecules on Ru, Rh, Ir and NiAl, derived from measurements (three are those of functionals that match molecular beams, one of them RPBE), the mean absolute error was 0.41 eV (46% of the mean size) in rev-vdW-DF2, 0.50 (55%) in r²SCAN+rVV10, 0.35 (39%) in optB88-vdW and 0.16 (18%) in RPBE. On average rev-vdW-DF2 put the 7 from the gas 0.56 eV (77%) too low, the 5 splittings on the surface 0.29 eV (31%) too low and the 3 recombinations 0.28 eV (22%) too high. In rev-vdW-DF2, 29 differences between them of over 0.2 eV (0.87 on average) were 58% off, and 86% had the right sign. So rev-vdW-DF2 missed our pass mark (0.2 eV and 25%, with differences under 50% off and 85% right in sign). RPBE met it. Trends between faces are barely tested. No measured case had a halogen, a precursor or a large ligand, or was on Mo or a silicide.", "In all 26 whole reactions that were checked against tabulated enthalpies (of metal halides, carbonyls and RuO₄), all four methods put the way from the gaseous precursor to the film too far uphill, by a mean 1.6 to 1.9 eV a molecule (47% to 57% of the mean size). Their spread doesn't show this error, and how it's shared among the steps is unknown.", "That check is of clean faces. Among spectators only two values were checked, water's binding among O on Ru and CO's barrier to burning among O on Rh (with 0.44 of a layer, against the measured 0.5), and the mean absolute error was 0.18 eV (20% of the mean size) in rev-vdW-DF2, 0.33 (37%) in r²SCAN+rVV10, 0.18 (21%) in optB88-vdW and 0.27 (30%) in RPBE. These are too few for a pass.", "A lower arrangement may exist. A fragment that is no step's reactant has seldom had such a start.", "Of 161 random states and tops on covered faces, a search twice as long from another seed found one lower by over 0.1 eV for 29 (18%), by 1.12 eV at most, and only a higher one for 25. It found one for 1 of the 2 that had none.", "In 14 random cases with no spin in the narrower cells, VASP's r²SCAN+rVV10 gave the saddles' heights over their two ends within 0.008 eV of this program's on average (1.0% of their mean size), and 0.04 eV at worst."], "outcome": "The top is a saddle that was converged on DFT's forces, with a negative curvature along its mode. DFT relaxations from its two sides gave the structures before and after it. Those could stop at 0.05 eV/Å, so either may be a shelf and no true minimum.", "top_above_the_reactants_eV": {"covered": {"rev-vdW-DF2": 0.92, "r²SCAN+rVV10": 0.87, "optB88-vdW": 0.9, "RPBE": 0.97, "range": "0.10 eV, 11% of their mean size (0.05 eV without RPBE)"}}, "top_above_the_free_molecule_eV": {"covered": {"rev-vdW-DF2": -0.4, "r²SCAN+rVV10": -0.86, "optB88-vdW": -0.55, "RPBE": 1.49, "range": "2.35 eV, 285% of their mean size (0.46 eV without RPBE)", "signs": "differ, but only by RPBE's"}, "clean": {"rev-vdW-DF2": -3.36, "r²SCAN+rVV10": -3.95, "optB88-vdW": -3.3, "RPBE": -0.58}}, "rise_of_the_top_from_the_clean_face_eV": {"rev-vdW-DF2": 2.97, "r²SCAN+rVV10": 3.1, "optB88-vdW": 2.75, "RPBE": 2.07, "range": "1.03 eV, 38% of their mean size (0.35 eV without RPBE)", "signs": "agree"}, "rates": {"about": "By transition-state theory, at kT/h over the highest in free energy of the top and the two sides, with no tunnelling, diffusion or count of equivalent paths. Where two fragments meet, a constant is per site, and is to be multiplied by both coverages. The adsorbate's atoms vibrate harmonically on a rigid slab, with imaginary modes and those under 50 cm⁻¹ raised to that, which understates the entropy of what is loosely bound. They leave out the layer's own vibrations and the entropy of its arrangements. The products apart have no energy here, so no rise to them is counted.", "°C": [200, 300, 400], "forward": {"rev-vdW-DF2_zero_point_change_to_the_top_eV": -0.05, "rev-vdW-DF2_prefactor_over_the_top_at_300_°C_per_s": "1.2e+13", "log10_rate_constant_per_s": {"rev-vdW-DF2": [3.8, 5.4, 6.6], "r²SCAN+rVV10": [4.3, 5.9, 7.0], "optB88-vdW": [4.0, 5.6, 6.8], "RPBE": [3.2, 5.0, 6.2], "range": [1.1, 0.9, 0.8], "range_without_RPBE": [0.5, 0.5, 0.4]}}, "from_the_gas": {"about": "Of an ideal gas that is trapped at every collision, and then either leaves or takes this step, on 15 sites a nm².", "collisions_per_site_and_s_at_10_Pa": [5200.0, 4700.0, 4300.0], "log10_chance_per_collision": {"rev-vdW-DF2": [-1.7, -2.3, -2.7], "r²SCAN+rVV10": [0.0, 0.0, -0.1], "optB88-vdW": [-0.3, -1.0, -1.6], "RPBE": [-21.8, -18.9, -16.9], "range": [21.8, 18.9, 16.8], "range_without_RPBE": [1.7, 2.3, 2.6]}}}, "in_rev-vdW-DF2": {"apart": {"Rh(Me-amd)(CO)2*": "Rh to 3 Zn; N to 1 Zn"}, "along_the_path": {"before": {"eV_against_the_top_on_the_structures_mesh": -0.16, "parting_Rh1–C19_Å": 2.13, "bonded": "Rh to 3 Zn; N to 1 Zn; C to 1 Zn"}, "top": {"eV_against_the_top_on_the_structures_mesh": 0.0, "parting_Rh1–C19_Å": 2.87, "bonded": "Rh to 3 Zn; N to 1 Zn; C to 1 Zn"}, "after": {"eV_against_the_top_on_the_structures_mesh": -0.03, "parting_Rh1–C19_Å": 3.46, "bonded": "Rh to 3 Zn; N to 1 Zn; C to 1 Zn"}}, "at_the_top": {"bonds_to_the_slab_Å": {"Rh1–Zn(l)": [2.55, 2.59, 2.73], "N6–Zn(l)": [2.2], "C19–Zn(l)": [2.09]}, "own_bonds_Å": {"Rh1–N6": 2.19, "C2–N6": 1.47, "N6–C7": 1.41, "C7–C8": 1.5, "Rh1–N12": 2.14, "C7–N12": 1.3, "N12–C13": 1.45, "Rh1–C17": 1.84, "C17–O18": 1.17, "C19–O20": 1.16}, "bader_charge_e": -0.68, "bader_charges_e": {"Rh1": 0.24, "C2": 0.3, "N6": -1.06, "C7": 0.98, "C8": 0.0, "N12": -1.14, "C13": 0.35, "C17": 0.84, "O18": -1.12, "C19": 0.84, "O20": -1.11}, "work_function_eV": {"the_layer_alone": 4.65, "with_it": 4.0}, "wavenumbers_cm-1": "61i 11 46 51 61 73 78 80 93 110 111 132 152 175 187 207 224 244 250 270 300 313 343 410 476 530 537 559 603 771 919 994 1018 1072 1087 1103 1119 1134 1263 1347 1384 1387 1408 1416 1419 1432 1436 1447 1616 1890 1917 2883 2906 2940 2951 2954 2980 3003 3021 3030", "structure_Å": "Rh1 0.00 0.00 4.18; C2 1.57 2.64 5.04; H3 1.09 2.51 6.03; H4 0.91 3.29 4.44; H5 2.53 3.17 5.16; N6 1.72 1.35 4.35; C7 2.41 0.42 5.14; C8 3.77 0.69 5.71; H9 4.23 1.55 5.21; H10 4.43 -0.18 5.57; H11 3.71 0.90 6.79; N12 1.71 -0.66 5.29; C13 2.16 -1.87 5.94; H14 2.96 -1.69 6.67; H15 2.52 -2.59 5.18; H16 1.31 -2.34 6.45; C17 -1.31 -1.21 4.64; O18 -2.01 -1.92 5.24; C19 -2.41 1.56 4.19; O20 -2.43 1.89 5.30; Zn(l) 1.11 -0.97 2.10; Zn(l) -0.33 1.50 2.10; Zn(l) -1.60 -0.87 2.15; Zn(l) 2.41 1.49 2.27; Zn(l) -3.08 1.52 2.21"}}, "notes": ["In RPBE the reactant lies above the free molecule at this structure, so barriers and rates from that state mean little there."], "notes_on_the_results": {"doubts": ["Rh(Me-amd)(CO)2* on the clean face has a ligand that touches its Rh only by another atom than the usual C, which is 2.60 Å away."]}, "run_times": ["a search for a fragment's layers with the learned potential PET-MAD (133 atoms): 1,267 s on 16 vCPUs (AMD EPYC).", "anneals by molecular dynamics, and relaxations with a learned potential, and not DFT (125 atoms): 46 s on one shared H100.", "relaxations with a learned potential, and not DFT (125 atoms): 1 s on one shared H100.", "rev-vdW-DF2 relaxation of a slab in our DFT code, 2 runs (125 atoms): 81 to 326 s each on 16 vCPUs (AMD EPYC, Intel Xeon).", "rev-vdW-DF2 single point on a slab in our DFT code, with a search for lower electronic states, 2 runs (125 atoms): 76 to 1,371 s each on 16 vCPUs (AMD EPYC, Intel Xeon).", "a search for a fragment's poses with the learned potential PET-MAD (145 atoms): 3,862 s on 16 vCPUs (Intel Xeon).", "a search for a step's saddles with the learned potential PET-MAD (145 atoms): 4,624 s on 16 vCPUs (Intel Xeon).", "rev-vdW-DF2 search for a saddle and its ends in our DFT code, with the learned potential PET-MAD choosing the steps (145 atoms): 14,903 s on 16 vCPUs (Intel Xeon).", "a run of our DFT code that needed more memory, 2 runs (125 to 145 atoms): 417 to 767 s each on 16 vCPUs (Intel Xeon).", "rev-vdW-DF2 single point on a slab in our DFT code, with a search for lower electronic states, 2 runs (125 to 145 atoms): 651 to 868 s each on 32 vCPUs (AMD EPYC, Intel Xeon).", "r²SCAN+rVV10 single point on a slab in our DFT code, with a search for lower electronic states, 2 runs (125 to 145 atoms): 414 to 865 s each on 16 vCPUs (AMD EPYC, Intel Xeon).", "optB88-vdW single point on a slab in our DFT code, with a search for lower electronic states, 2 runs (125 to 145 atoms): 171 to 230 s each on 16 vCPUs (Intel Xeon).", "RPBE single point on a slab in our DFT code, with a search for lower electronic states, 2 runs (125 to 145 atoms): 95 to 298 s each on 16 vCPUs (AMD EPYC, Intel Xeon).", "rev-vdW-DF2 force constants of an adsorbate by finite differences in our DFT code, 4 runs (145 atoms): 1,980 to 3,049 s each on 16 vCPUs (Intel Xeon)."]}